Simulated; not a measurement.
{"step": "RhH(CO)4* + O* → RhH(CO)3* + CO2*", "covered_by": "O*, 16 in the cell, or 10.2 a nm²", "face": "Rh(111)", "about": "Part of a network of reactions for the thermal atomic layer deposition of Rh on itself. The slab was cut from the crystal at rev-vdW-DF2's lattice (a = 3.811 Å), and is 6.6 Å thick, with its lowest 50% of atoms held. In rev-vdW-DF2's tests of this slab with Cl, CO and an adatom, a finer k-mesh than the energies' moved an energy of adsorption by up to 0.01 eV (0.6%), a wider cell (where the site was the same) by 0.04 eV (2.1%), and more held layers by 0.06 eV (3.0%), where the percentages are of those energies' mean size. The clean slab has no moment in rev-vdW-DF2, but r²SCAN+rVV10 has a magnetic state that is 3 meV an atom lower, which isn't used.", "method": "Plane-wave PAW DFT in our DFT code. rev-vdW-DF2 made the structures and vibrations, from starts that learned potentials proposed, and r²SCAN+rVV10, optB88-vdW and RPBE are single points on those structures. optB88-vdW is close kin to rev-vdW-DF2, so their agreement shows little. RPBE has no dispersion, so it binds large fragments too weakly, to the slab and to each other. A star marks what is adsorbed. Energies are electronic, with no zero-point energy unless they say so. PET-MAD ran with D3 dispersion. The slab is Rh100, with its lowest 50 atoms held, in a cell of 1.57 nm² by 25 Å, with a dipole correction. Its k-mesh is 2×2 shifted for structures and 3×3 for energies, which are extrapolated from a Gaussian smearing of 0.2 eV. Each energy had a search for lower electronic states. rev-vdW-DF2's also tested for a magnet, and the other methods have spin only where it found one. In a bond or a structure the slab's atoms are marked (s) and the layer's (l), and z is from the slab's highest atom under the layer alone. Atoms count as bonded within 1.22 times the sum of their covalent radii plus 0.1 Å, and hollows of different stacking aren't told apart. Wavenumbers are with the slab held still, so by the reduced mass the stretch of a bond to one of its atoms is too low, by up to about half where that atom is much the lighter. The layer is held still too, so the stretch of a heavy atom's bond to one of its light atoms can be several times too low. The layer's copies are spectators, and whatever the equation names is added to them. Every structure has that same count, which stay whole on the slab but are arranged anew, and its energy is taken against the layer alone, as its own search arranged it, which needn't be the lowest way. What is added can squeeze the spectators into the rest of a small cell, which can cost more than on a wide face at this coverage. Only a metal atom that is added, bare or in a complex, may bond to spectators, and not if one of its ligands is their like. Any other bond to one counts as another species, and so as another step. Whether such a layer would form, or last at a process's temperature, isn't tested here. Each reactant and product is at its lowest found, in a cell of its own with the whole layer. But RhH(CO)4* was sought by landing the free molecule, so a lower form may lie behind a barrier. A path may pass through such a form, and the values still count from the given one.", "the_layer_alone_in_rev-vdW-DF2": {"copies_by_their_bonds": {"O to 3 Rh": 16}}, "search": "The learned potential PET-MAD began 18 scans and 40 guesses with the bonds half made, tried tops in 64 further arrangements of the spectators, and refined the lowest. DFT tried 3 of its lowest paths, and a lower one may exist. Moves between sites, of the spectators too, are taken to be faster than the step.", "known_errors": ["Against 15 barriers of small molecules on Ru, Rh, Ir and NiAl, derived from measurements (three are those of functionals that match molecular beams, one of them RPBE), the mean absolute error was 0.41 eV (46% of the mean size) in rev-vdW-DF2, 0.50 (55%) in r²SCAN+rVV10, 0.35 (39%) in optB88-vdW and 0.16 (18%) in RPBE. On average rev-vdW-DF2 put the 7 from the gas 0.56 eV (77%) too low, the 5 splittings on the surface 0.29 eV (31%) too low and the 3 recombinations 0.28 eV (22%) too high. In rev-vdW-DF2, 29 differences between them of over 0.2 eV (0.87 on average) were 58% off, and 86% had the right sign. So rev-vdW-DF2 missed our pass mark (0.2 eV and 25%, with differences under 50% off and 85% right in sign). RPBE met it. Trends between faces are barely tested. No measured case had a halogen, a precursor or a large ligand, or was on Mo or a silicide.", "In all 26 whole reactions that were checked against tabulated enthalpies (of metal halides, carbonyls and RuO₄), all four methods put the way from the gaseous precursor to the film too far uphill, by a mean 1.6 to 1.9 eV a molecule (47% to 57% of the mean size). Their spread doesn't show this error, and how it's shared among the steps is unknown.", "That check is of clean faces. Among spectators only two values were checked, water's binding among O on Ru and CO's barrier to burning among O on Rh (with 0.44 of a layer, against the measured 0.5), and the mean absolute error was 0.18 eV (20% of the mean size) in rev-vdW-DF2, 0.33 (37%) in r²SCAN+rVV10, 0.18 (21%) in optB88-vdW and 0.27 (30%) in RPBE. These are too few for a pass.", "A lower arrangement may exist. A fragment that is no step's reactant has seldom had such a start.", "Of 161 random states and tops on covered faces, a search twice as long from another seed found one lower by over 0.1 eV for 29 (18%), by 1.12 eV at most, and only a higher one for 25. It found one for 1 of the 2 that had none.", "In 14 random cases with no spin in the narrower cells, VASP's r²SCAN+rVV10 gave the saddles' heights over their two ends within 0.008 eV of this program's on average (1.0% of their mean size), and 0.04 eV at worst."], "outcome": "The top is a saddle that was converged on DFT's forces, with a negative curvature along its mode. DFT relaxations from its two sides gave the structures before and after it. Those could stop at 0.05 eV/Å, so either may be a shelf and no true minimum.", "top_above_the_reactants_eV": {"covered": {"rev-vdW-DF2": 1.63, "r²SCAN+rVV10": 1.99, "optB88-vdW": 1.53, "RPBE": 1.4, "range": "0.59 eV, 36% of their mean size (0.46 eV without RPBE)"}}, "rates": {"about": "By transition-state theory, at kT/h over the highest in free energy of the top and the two sides, with no tunnelling, diffusion or count of equivalent paths. Where two fragments meet, a constant is per site, and is to be multiplied by both coverages. The adsorbate's atoms vibrate harmonically on a rigid slab, with imaginary modes and those under 50 cm⁻¹ raised to that, which understates the entropy of what is loosely bound. They leave out the layer's own vibrations and the entropy of its arrangements. The products apart have no energy here, so no rise to them is counted.", "°C": [200, 300, 400], "forward": {"rev-vdW-DF2_zero_point_change_to_the_top_eV": -0.01, "rev-vdW-DF2_prefactor_over_the_top_at_300_°C_per_s": "6.3e+12", "log10_rate_constant_per_s": {"rev-vdW-DF2": [-4.4, -1.4, 0.8], "r²SCAN+rVV10": [-8.2, -4.6, -2.0], "optB88-vdW": [-3.3, -0.5, 1.5], "RPBE": [-2.0, 0.6, 2.4], "range": [6.2, 5.2, 4.4], "range_without_RPBE": [4.9, 4.1, 3.5]}}}, "in_rev-vdW-DF2": {"apart": {"RhH(CO)4*": "Rh to 3 Rh; C to 1 Rh (×2); H to 1 Rh", "O*": "O to 3 Rh"}, "along_the_path": {"before": {"eV_against_the_top_on_the_structures_mesh": -0.21, "parting_Rh1–C6_Å": 2.0, "forming_C6–O11_Å": 2.42, "bonded": "Rh to 3 Rh; C to 1 Rh; H to 1 Rh; O to 3 Rh"}, "top": {"eV_against_the_top_on_the_structures_mesh": 0.0, "parting_Rh1–C6_Å": 2.04, "forming_C6–O11_Å": 1.72, "bonded": "Rh to 3 Rh; C to 1 Rh; H to 1 Rh; O to 3 Rh"}, "after": {"eV_against_the_top_on_the_structures_mesh": -2.22, "parting_Rh1–C6_Å": 4.57, "forming_C6–O11_Å": 1.17, "bonded": "Rh to 3 Rh; C to 1 Rh; H to 1 Rh"}}, "at_the_top": {"bonds_to_the_slab_Å": {"Rh1–Rh(s)": [2.79, 2.83, 2.93], "C8–Rh(s)": [1.95], "H10–Rh(s)": [1.75], "O11–Rh(s)": [2.04, 2.06, 2.08]}, "own_bonds_Å": {"Rh1–C2": 1.93, "C2–O3": 1.14, "Rh1–C4": 1.96, "C4–O5": 1.14, "Rh1–C6": 2.04, "C6–O7": 1.16, "Rh1–C8": 2.16, "C8–O9": 1.17, "Rh1–H10": 1.74, "C6–O11": 1.72}, "bader_charge_e": -0.4, "bader_charges_e": {"Rh1": 0.58, "C2": 1.08, "O3": -1.06, "C4": 1.06, "O5": -1.05, "C6": 1.17, "O7": -1.08, "C8": 0.85, "O9": -1.06, "O11": -0.76}, "work_function_eV": {"the_layer_alone": 6.56, "with_it": 6.0}, "wavenumbers_cm-1": "361i 44 49 53 68 80 85 95 99 121 192 231 302 324 327 337 359 363 388 400 407 432 448 476 490 569 602 1226 1319 1837 1936 2067 2096", "to_the_nearest_spectators_Å": ["O11–O(l) 2.76", "O11–O(l) 2.79", "H10–O(l) 2.81"]}}, "notes": ["Some of the clean face's values are from a cell of another width.", "The clean face's top is no saddle."], "doubts": ["Some of these results are doubtful; see the notes after them."], "notes_on_the_results": {"doubts": ["On PET-MAD 12 of 56 starts of RhH(CO)4* broke up, so it may split where it reaches the slab, as most of those starts put it in a ready hole in the layer. Its state is only the lowest that stayed whole.", "RhH(CO)4* on the clean face is 0.26 eV higher in rev-vdW-DF2 in the lowest pose found with no bond past the usual limit.", "In rev-vdW-DF2 3 of 5 starts of RhH(CO)4* on the clean face didn't stay as they were. The lowest of those became RhH(CO)3* + CO*, 0.46 eV below the given state, which may be short-lived.", "On PET-MAD 87 of 112 starts of RhH(CO)4* on the clean face broke up, so it may split as it lands. Its state is only the lowest that stayed whole."]}, "run_times": ["a search for a fragment's layers with the learned potential PET-MAD (133 atoms): 1,316 s on 16 vCPUs (AMD EPYC).", "anneals by molecular dynamics, and relaxations with a learned potential, and not DFT (116 atoms): 147 s on one shared H100.", "relaxations with a learned potential, and not DFT (116 atoms): 1 s on one shared H100.", "rev-vdW-DF2 relaxation of a slab in our DFT code, 4 runs (116 atoms): 80 to 96 s each on 16 vCPUs (AMD EPYC).", "rev-vdW-DF2 single point on a slab in our DFT code, with a search for lower electronic states, 4 runs (116 to 127 atoms): 46 to 3,140 s each on 16 vCPUs (AMD EPYC, Intel Xeon).", "a search for a fragment's poses with the learned potential PET-MAD (110 atoms): 2,294 s on 16 vCPUs (AMD EPYC).", "a search for a step's saddles with the learned potential PET-MAD, 2 runs (111 to 127 atoms): 3,316 to 5,852 s each on 16 vCPUs (AMD EPYC, Intel Xeon).", "a search for a fragment's poses among spectators with the learned potential PET-MAD (126 atoms): 801 s on 16 vCPUs (AMD EPYC).", "rev-vdW-DF2 search for a saddle and its ends in our DFT code, with the learned potential PET-MAD choosing the steps (127 atoms): 2,917 s on 16 vCPUs (Intel Xeon).", "r²SCAN+rVV10 single point on a slab in our DFT code, with a search for lower electronic states, 2 runs (116 to 127 atoms): 272 to 467 s each on 16 vCPUs (AMD EPYC).", "optB88-vdW single point on a slab in our DFT code, with a search for lower electronic states, 2 runs (116 to 127 atoms): 91 to 126 s each on 16 vCPUs (AMD EPYC).", "RPBE single point on a slab in our DFT code, with a search for lower electronic states, 2 runs (116 to 127 atoms): 90 to 117 s each on 16 vCPUs (Intel Xeon).", "rev-vdW-DF2 force constants of an adsorbate by finite differences in our DFT code, 2 runs (127 atoms): 1,139 to 1,573 s each on 16 vCPUs (AMD EPYC)."]}